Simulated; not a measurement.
{"formula": "Hf4IrPd3", "space_group": "Pm", "property": "Mössbauer parameters", "of": {"nucleus": "193Ir"}, "method": {"name": "r²SCAN", "program": "dft", "known_error": "These runs use's own PAW data, which differ from the ground state's."}, "notes": ["Spin–orbit coupling is left out, which can move the gradients at and beside Hf and Ir. In our tests it moved some heavy elements' by next to nothing, and Bi's in Bi₂Se₃ by over half."], "structure": {"cell": {"a": 5.383, "b": 4.408, "c": 6.199, "beta": 89.51}, "sites": [["Hf", "1a", 0, 0, 0], ["Hf", "1a", 0.2292, 0, 0.4974], ["Hf", "1b", 0.5126, 0.5, 0.8587], ["Hf", "1b", 0.7089, 0.5, 0.3413], ["Ir", "1a", 0.5218, 0, 0.1288], ["Pd", "1a", 0.7103, 0, 0.6251], ["Pd", "1b", 0.0241, 0.5, 0.7105], ["Pd", "1b", 0.1941, 0.5, 0.2224]], "relaxed_in": "r²SCAN", "starting_structure": "a guess, made by putting other elements into another crystal's structure, and relaxing or resizing it with learned potentials"}, "values": {"sites": {"Ir": {"isomer_shift_mm_per_s": 2.25, "quadrupole_splitting_mm_per_s": 4.01, "Vzz_1e21_V_per_m2": 26.0, "asymmetry": 0.12, "Vzz_axis": "at 86° to its shortest bond (to Hf)"}}}, "ground_state": {"method": "r²SCAN", "program": "dft", "energy_above_hull_meV_per_atom": 1, "magnetic_order": "none"}, "notes_on_the_results": {"notes": ["The parameters are for atoms at rest. Velocities are for the γ ray of 73 keV. The splitting has the sign of eQVzz, for the ground level's tabulated quadrupole moment Q of +751 mb (Stone, IAEA, INDC(NDS)-0833, 2021).", "By Löwdin's projections in the DFT code, Ir's d orbitals hold 7.98 electrons, and dxy + dx²−y² − (dxz + dyz)/2 − dz² is −0.05, with z along the axis of Vzz. These counts move charge from anions to cations, so they compare only between sites with like neighbours, and to about 0.03 electron. A positive imbalance makes Vzz more positive, but uneven p orbitals, which aren't counted, often outweigh it.", "The isomer shift is against Ir metal, from the density at the nucleus by a straight line that is fitted to the measured shifts of 7 sites. So few sites make the known error itself unsure, and five of them are complex ions, which we calculated in salts of our own choice."]}, "run_times": {"this_property": ["r²SCAN single point with electric field gradients (8 atoms, 2,688 k-points): 2.8 min on 16 vCPUs (Intel Xeon).", "r²SCAN single point with electric field gradients on a coarser k-mesh as a check (8 atoms, 1,296 k-points): 42 s on 16 vCPUs (Intel Xeon).", "r²SCAN single point (8 atoms, 576 k-points): 37 s on 16 vCPUs (AMD EPYC).", "Together these used 66 vCPU-minutes."]}}